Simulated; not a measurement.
{"material": "amorphous SiO₂/largely crystalline HfO₂ with an oxide layer of 50% Ge and 50% Sr", "family": "dipole layers between amorphous silica and largely crystalline hafnia", "design": {"dopant": "Ge", "codopant": "Sr", "share": 50}, "added_cations_1e14_per_cm2": {"Ge": 3.63, "Sr": 3.63}, "method": "Learned potentials made this structure. NEP89 quenched the two films, and PET-MAD relaxed them, and then, with every mass set to 25 u, melted the middle of the stack at 5000 K, held it at 3200 K for 4.5 ps, cooled it to 1400 K in 9 ps and then to 100 K, and relaxed it. r²SCAN at 500 eV (PAW, Γ point, dipole correction) then relaxed it for up to 12 steps, towards 0.12 eV/Å. Atoms tagged 0 stayed where the potentials put them, and those tagged 2 moved as one body. The undoped stacks' and crystalline oxides' values were calculated beforehand in the DFT code, with the same PAW files. A threshold shift is the vacuum step of a blank, which is the same stack with a layer of HfO₂, less this stack's.", "check_against_measurements": "This method missed its check: for six elements, differences between mean shifts were 0.32 V off, where 0.25 was allowed and predicting no change gives 0.44. That supports a large change's direction, and not its size. The other quantities are unchecked. No measured shift was compared for Ge. Measured with Sr alone, in other stacks: the most negative of five caps of unknown dose (Kirsch et al., Applied Physics Letters, 2008), whose shifts were 0.25 to 0.6 V in size (Sivasubramani et al., VLSI Symposium 2007).", "limits": "There is no silicon channel, gate metal or fixed charge, and the layer was put at the interface by hand. The potentials have no explicit long-range electrostatics. PET-MAD's energies favour large dipoles more than r²SCAN's do, so it probably exaggerates differences between layers. The slab's free faces can set its gap. The melt's height is fixed by an assumed volume for each oxide, which the added thickness mostly repeats.", "note": "This is one small glass. Its step scatters from glass to glass by 0.6 to 1.2 V, depending on the layer, so only the mean of many is a prediction. A state's shares are as the DFT code divides it among the atoms, and another division would give other shares.", "zero_of_the_shifts": "The blank only adds HfO₂ to HfO₂, which should shift nothing, yet its vacuum step lies 0.26 ± 0.05 V from that of the stack with no layer, for an unknown cause. So the zero of these shifts is unsure by about that much, and those from the blank were mostly more negative than the measured ones.", "threshold_shift_of_all_cells_V": {"mean": -0.64, "standard_error": 0.074, "cells": 128, "mean_from_the_stack_with_no_layer": -0.375}, "r2SCAN": {"vacuum_step_hafnia_less_silica_eV": -0.518, "slab_gap_eV": 3.954, "highest_filled_state_shares": {"O": 0.95, "Si": 0.0, "Hf": 0.05, "Ge": 0.0, "Sr": 0.0}, "lowest_empty_state_shares": {"O": 0.62, "Si": 0.05, "Hf": 0.16, "Ge": 0.11, "Sr": 0.06}, "threshold_shift_V": -1.002, "largest_force_left_eV_per_angstrom": 0.106, "dopants": {"Ge": {"effective_coordination_number": 4.08, "oxygen_bond_angstrom": 1.77, "share_of_its_oxygens_on_Si": 0.29, "share_of_its_oxygens_on_Hf": 0.53}, "Sr": {"effective_coordination_number": 4.72, "oxygen_bond_angstrom": 2.503, "share_of_its_oxygens_on_Si": 0.5, "share_of_its_oxygens_on_Hf": 0.31}}, "Si_O_Si_bridges": 44, "oxygens_on_one_Si": 8, "O_O_bonds": 0}, "structure_from_the_learned_potentials": {"cell_angstrom": [10.5, 10.5, 29.0], "elements": "O Si O Si O O O Si O O Si Si O O Si Si O Si O Si O O O O O O Si O O Si Si O Si O O O O O O O O O Si O Si Si Si Si O O O O O O O O Si Si O O O O Si Si O O Si O O O O Si O O Hf O Hf O O O O O O O Hf Hf O Hf O O O O O O O O O O O Hf O Hf O O O Hf Hf O Hf O Hf O O O O Hf O O O O O Hf Hf Hf O Hf O Hf O O O O O Hf Hf O Hf Hf Hf O Hf O Hf O Ge O O Ge Ge O O Sr Sr Sr O O Sr O O O Ge O O O", "tags": "10011010111001110001011000111001110010000001100101111000100010110011111012112111111111122212211122222221211122212221212122211111222121122221112211111111111111111111", "positions_angstrom": [[6.199, 1.344, 12.267], [8.084, 5.656, 6.537], [2.458, 1.23, 7.733], [0.494, 1.707, 11.756], [4.09, 6.234, 9.892], [4.621, 7.228, 5.442], [2.446, 3.203, 9.782], [8.967, 0.831, 7.121], [3.435, 8.732, 10.681], [5.921, 7.903, 10.384], [2.856, 3.518, 11.318], [7.81, 8.662, 6.738], [7.625, 8.585, 8.372], [8.684, 6.95, 10.618], [3.002, 6.058, 13.103], [6.567, 9.139, 9.547], [8.011, 5.58, 8.165], [2.859, 3.557, 5.704], [8.404, 7.239, 6.21], [9.91, 7.806, 11.316], [5.014, 1.647, 7.18], [0.065, 9.365, 14.693], [9.577, 2.425, 11.589], [6.356, 9.006, 6.106], [0.539, 3.223, 7.901], [4.599, 8.04, 7.905], [5.907, 2.561, 11.224], [9.209, 4.485, 10.2], [4.262, 6.904, 12.429], [5.016, 5.669, 5.856], [3.93, 6.607, 8.332], [7.192, 9.962, 10.848], [1.217, 7.394, 9.195], [2.557, 4.976, 11.95], [9.648, 1.973, 6.172], [4.716, 5.544, 7.434], [0.91, 0.772, 10.48], [10.43, 6.488, 8.889], [6.643, 5.344, 5.772], [5.637, 10.237, 8.695], [2.336, 6.854, 8.089], [2.965, 3.714, 7.315], [6.07, 1.26, 8.327], [7.092, 3.627, 11.479], [4.406, 7.519, 10.879], [10.417, 3.417, 6.383], [4.815, 8.59, 6.376], [9.75, 0.11, 14.056], [9.85, 0.458, 8.416], [9.766, 9.358, 10.763], [8.361, 10.459, 13.242], [1.822, 2.557, 12.17], [0.961, 7.353, 10.867], [3.967, 4.629, 5.109], [7.546, 1.38, 7.679], [0.984, 8.976, 8.981], [6.946, 10.404, 12.404], [3.644, 0.997, 6.591], [3.87, 9.921, 6.161], [9.304, 4.615, 6.152], [4.415, 3.132, 11.594], [1.226, 3.705, 5.4], [9.032, 5.872, 9.409], [8.721, 3.841, 11.611], [8.76, 9.914, 6.333], [3.258, 1.998, 5.344], [0.083, 10.149, 9.593], [6.008, 9.448, 13.354], [5.927, 2.166, 9.657], [9.0, 4.633, 12.952], [10.081, 7.539, 18.294], [2.073, 2.758, 8.268], [4.926, 6.007, 16.694], [3.247, 9.009, 22.069], [8.498, 3.548, 18.714], [6.816, 4.563, 18.277], [1.494, 7.895, 22.355], [1.48, 7.621, 20.096], [8.855, 10.154, 19.837], [3.142, 7.447, 18.066], [8.444, 7.549, 20.269], [6.84, 7.32, 18.195], [2.636, 2.057, 17.788], [1.409, 5.058, 19.927], [3.106, 1.049, 19.425], [3.315, 6.124, 19.8], [9.51, 1.294, 15.209], [10.245, 10.482, 23.458], [8.494, 4.079, 23.884], [4.992, 4.079, 23.891], [3.08, 4.889, 18.141], [8.496, 1.273, 23.833], [1.497, 9.333, 23.881], [4.956, 7.633, 20.015], [3.396, 10.474, 14.138], [10.076, 4.625, 18.155], [10.244, 9.009, 22.068], [8.493, 9.331, 23.883], [4.994, 6.522, 23.834], [3.246, 5.229, 23.46], [10.242, 1.232, 21.873], [3.247, 10.478, 23.46], [1.492, 6.523, 23.826], [8.76, 2.382, 20.234], [1.49, 1.275, 23.83], [10.253, 0.958, 19.865], [10.159, 6.135, 19.812], [4.06, 10.164, 18.208], [6.745, 10.48, 23.46], [3.247, 3.759, 22.069], [8.493, 2.644, 22.358], [7.678, 1.91, 17.418], [6.741, 3.76, 22.07], [3.246, 1.232, 21.878], [4.995, 9.33, 23.887], [1.496, 3.682, 18.3], [6.739, 6.483, 21.878], [5.165, 3.085, 16.713], [6.742, 9.011, 22.068], [1.479, 2.305, 20.124], [10.244, 6.481, 21.873], [8.493, 7.895, 22.357], [6.743, 5.228, 23.462], [1.352, 8.447, 18.238], [4.929, 5.067, 20.164], [8.303, 8.747, 18.6], [5.404, 0.755, 15.719], [5.096, 8.382, 17.851], [1.497, 4.081, 23.883], [3.246, 6.482, 21.876], [4.998, 1.273, 23.836], [4.936, 8.512, 15.828], [8.496, 6.52, 23.828], [2.889, 5.896, 16.369], [6.598, 6.072, 19.832], [10.246, 3.757, 22.068], [4.994, 7.892, 22.359], [1.496, 2.643, 22.356], [10.246, 5.229, 23.457], [10.151, 2.014, 17.965], [5.684, 1.203, 17.685], [1.514, 7.518, 16.163], [4.994, 2.642, 22.36], [6.743, 1.234, 21.876], [0.373, 7.583, 14.652], [3.422, 5.297, 14.46], [1.816, 7.142, 13.539], [6.01, 4.618, 16.672], [9.118, 0.989, 16.913], [0.375, 0.72, 13.043], [8.443, 5.034, 20.114], [7.623, 6.511, 13.778], [2.15, 9.414, 12.439], [9.694, 4.223, 15.274], [1.334, 10.254, 19.126], [9.756, 7.753, 12.893], [3.331, 2.323, 15.321], [4.93, 1.823, 19.464], [9.624, 6.554, 15.19], [6.615, 9.864, 18.01], [4.897, 9.885, 14.749], [9.418, 9.832, 17.194], [7.279, 4.777, 15.511], [1.585, 4.268, 16.255]]}, "structure_after_r2SCAN": {"cell_angstrom": [10.5, 10.5, 29.0], "elements": "O Si O Si O O O Si O O Si Si O O Si Si O Si O Si O O O O O O Si O O Si Si O Si O O O O O O O O O Si O Si Si Si Si O O O O O O O O Si Si O O O O Si Si O O Si O O O O Si O O Hf O Hf O O O O O O O Hf Hf O Hf O O O O O O O O O O O Hf O Hf O O O Hf Hf O Hf O Hf O O O O Hf O O O O O Hf Hf Hf O Hf O Hf O O O O O Hf Hf O Hf Hf Hf O Hf O Hf O Ge O O Ge Ge O O Sr Sr Sr O O Sr O O O Ge O O O", "tags": "10011010111001110001011000111001110010000001100101111000100010110011111012112111111111122212211122222221211122212221212122211111222121122221112211111111111111111111", "positions_angstrom": [[6.247, 1.28, 12.25], [8.084, 5.656, 6.537], [2.458, 1.23, 7.733], [0.562, 1.695, 11.694], [4.165, 6.203, 9.864], [4.621, 7.228, 5.442], [2.496, 3.156, 9.763], [8.967, 0.831, 7.121], [3.406, 8.662, 10.551], [5.937, 7.935, 10.386], [2.919, 3.486, 11.284], [7.81, 8.662, 6.738], [7.625, 8.585, 8.372], [8.676, 6.933, 10.595], [3.019, 6.003, 12.974], [6.58, 9.15, 9.53], [8.011, 5.58, 8.165], [2.859, 3.557, 5.704], [8.404, 7.239, 6.21], [9.909, 7.779, 11.29], [5.014, 1.647, 7.18], [0.243, 9.292, 14.517], [9.641, 2.408, 11.55], [6.356, 9.006, 6.106], [0.539, 3.223, 7.901], [4.599, 8.04, 7.905], [5.959, 2.52, 11.234], [9.223, 4.446, 10.13], [4.267, 6.909, 12.37], [5.016, 5.669, 5.856], [3.93, 6.607, 8.332], [7.274, 9.98, 10.766], [1.22, 7.396, 9.192], [2.576, 4.974, 11.78], [9.648, 1.973, 6.172], [4.716, 5.544, 7.434], [0.957, 0.787, 10.399], [10.43, 6.488, 8.889], [6.643, 5.344, 5.772], [5.637, 10.237, 8.695], [2.336, 6.854, 8.089], [2.965, 3.714, 7.315], [6.07, 1.26, 8.327], [7.151, 3.576, 11.485], [4.427, 7.507, 10.833], [10.417, 3.417, 6.383], [4.815, 8.59, 6.376], [9.852, 0.012, 13.924], [9.85, 0.458, 8.416], [9.806, 9.35, 10.77], [8.443, 10.369, 13.147], [1.886, 2.534, 12.143], [0.96, 7.33, 10.851], [3.967, 4.629, 5.109], [7.546, 1.38, 7.679], [0.984, 8.976, 8.981], [7.022, 10.347, 12.336], [3.644, 0.997, 6.591], [3.87, 9.921, 6.161], [9.304, 4.615, 6.152], [4.466, 3.097, 11.607], [1.226, 3.705, 5.4], [9.038, 5.861, 9.398], [8.779, 3.819, 11.56], [8.76, 9.914, 6.333], [3.258, 1.998, 5.344], [0.09, 10.15, 9.584], [6.113, 9.306, 13.203], [5.941, 2.157, 9.659], [9.108, 4.656, 12.849], [10.211, 7.324, 18.044], [2.073, 2.758, 8.268], [5.022, 5.736, 16.44], [3.357, 8.696, 21.785], [8.608, 3.29, 18.473], [6.954, 4.321, 18.005], [1.605, 7.582, 22.07], [1.602, 7.343, 19.846], [8.994, 9.867, 19.53], [3.269, 7.174, 17.83], [8.537, 7.261, 19.969], [6.948, 7.064, 17.892], [2.741, 1.796, 17.534], [1.512, 4.793, 19.656], [3.192, 0.799, 19.198], [3.437, 5.831, 19.535], [9.613, 1.205, 15.042], [10.356, 10.169, 23.173], [8.604, 3.767, 23.599], [5.103, 3.766, 23.607], [3.196, 4.605, 17.888], [8.607, 0.961, 23.548], [1.608, 9.021, 23.597], [5.079, 7.353, 19.738], [3.484, 10.292, 13.954], [10.175, 4.377, 17.884], [10.355, 8.697, 21.784], [8.604, 9.019, 23.599], [5.105, 6.209, 23.55], [3.357, 4.916, 23.175], [10.352, 0.919, 21.589], [3.357, 10.166, 23.176], [1.602, 6.211, 23.542], [8.851, 2.091, 19.966], [1.601, 0.962, 23.546], [10.354, 0.694, 19.598], [10.264, 5.873, 19.528], [4.146, 9.919, 17.981], [6.856, 10.167, 23.176], [3.358, 3.447, 21.784], [8.604, 2.331, 22.073], [7.74, 1.683, 17.212], [6.851, 3.448, 21.786], [3.357, 0.92, 21.593], [5.106, 9.018, 23.603], [1.6, 3.424, 18.043], [6.85, 6.17, 21.594], [5.257, 2.839, 16.492], [6.853, 8.698, 21.783], [1.576, 2.05, 19.859], [10.355, 6.169, 21.589], [8.604, 7.582, 22.073], [6.854, 4.916, 23.177], [1.491, 8.201, 18.021], [5.063, 4.797, 19.862], [8.406, 8.486, 18.299], [5.496, 0.513, 15.537], [5.203, 8.149, 17.641], [1.608, 3.769, 23.599], [3.356, 6.17, 21.592], [5.109, 0.96, 23.552], [5.003, 8.259, 15.604], [8.607, 6.208, 23.543], [2.993, 5.682, 16.166], [6.731, 5.809, 19.544], [10.356, 3.445, 21.784], [5.105, 7.58, 22.074], [1.607, 2.331, 22.072], [10.356, 4.917, 23.172], [10.245, 1.763, 17.725], [5.76, 0.967, 17.488], [1.606, 7.343, 15.982], [5.104, 2.33, 22.076], [6.854, 0.922, 21.592], [0.403, 7.484, 14.54], [3.476, 5.153, 14.249], [1.814, 7.032, 13.409], [6.11, 4.357, 16.426], [9.168, 0.775, 16.693], [0.46, 0.658, 12.925], [8.565, 4.755, 19.867], [7.634, 6.447, 13.736], [2.128, 9.312, 12.34], [9.797, 4.138, 15.123], [1.436, 10.009, 18.866], [9.754, 7.696, 12.859], [3.405, 2.094, 15.111], [5.001, 1.592, 19.267], [9.642, 6.495, 15.13], [6.696, 9.621, 17.803], [4.962, 9.664, 14.577], [9.382, 9.588, 16.82], [7.355, 4.551, 15.252], [1.687, 4.05, 16.014]]}, "run_times": ["melt and quench of 2 cells with the learned potential PET-MAD, 64 runs (164 atoms): 3,518 to 6,139 s each on 4 vCPUs (AMD EPYC).", "r²SCAN relaxation, 128 runs (164 atoms): 112 to 991 s each on 16 vCPUs (AMD EPYC, Intel Xeon).", "HSE06 single point, 4 runs (164 atoms): 433 to 729 s each on 16 vCPUs (AMD EPYC, Intel Xeon)."]}